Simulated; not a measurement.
{"formula": "Ta2NbRuPt2", "space_group": "Pmma", "property": "Mössbauer parameters", "of": {"nucleus": "99Ru"}, "method": {"name": "r²SCAN", "program": "dft", "known_error": "In our tests its isomer shifts missed 11 measured ones by 0.06 mm/s on average, of a range of 1.9."}, "notes": ["The parameters are for atoms at rest. Velocities are for the γ ray of 89.4 keV. The coupling is eQVzz, for the excited level's tabulated quadrupole moment Q of +231 mb (Stone, IAEA, INDC(NDS)-0833, 2021).", "The hyperfine field rests on the calculated magnetic order, leaves out its orbital and dipolar parts, which can be as large, and isn't given as a value. In our tests on two oxides, with parallel spins, it was 0.9 and 2.9 times the measured one.", "The isomer shift is against Ru metal, from the density at the nucleus by a straight line that is fitted to the measured shifts of 11 sites. Four of those are complex ions, which we calculated in salts of our own choice. We haven't compared this nucleus's calculated couplings with measured ones.", "Spin–orbit coupling is left out, which can move the gradients at and beside Ta and Pt. In our tests it moved some heavy elements' by next to nothing, and Bi's in Bi₂Se₃ by over half.", "The gradients are those of the magnetic state, whose order, uneven filling of the orbitals or slight distortion can give a site a gradient or an asymmetry that the structure's symmetry forbids.", "The remaining notes are on the crystal's structure and ground state.", "r²SCAN can give a metal moments that are too large, or that the real one lacks, and can choose the wrong order."], "structure": {"cell": {"a": 13.854, "b": 2.84, "c": 4.927}, "sites": [["Ta", "4i", 0.0928, 0, 0.1932], ["Nb", "2e", 0.25, 0, 0.8065], ["Ru", "2f", 0.25, 0.5, 0.3192], ["Pt", "4j", 0.0785, 0.5, 0.6865]], "relaxed_in": "r²SCAN", "starting_structure": "a calculated one from the Open Quantum Materials Database"}, "values": {"sites": {"Ru": {"isomer_shift_mm_per_s": 0.08, "quadrupole_coupling_mm_per_s": -0.45, "Vzz_1e21_V_per_m2": -5.8, "asymmetry": 0.14, "Vzz_axis": "along b (towards a neighbouring Ru)", "contact_hyperfine_field_T": null}}}, "ground_state": {"method": "r²SCAN", "program": "dft", "energy_above_hull_meV_per_atom": 109, "magnetic_order": "antiferromagnetic"}, "notes_on_the_results": {"notes": ["At Ru the calculation gives a contact hyperfine field of size 2.9 T.", "By Löwdin's projections, Ru's d orbitals hold 7.32 electrons, and dxy + dx²−y² − (dxz + dyz)/2 − dz² is −0.01, with z along the axis of Vzz. These counts move charge from anions to cations, so they compare only between sites with like neighbours, and to about 0.03 electron. A positive imbalance makes Vzz more positive, but uneven p orbitals, which aren't counted, often outweigh it."]}, "run_times": {"this_property": ["r²SCAN single point with electric field gradients, 2 runs (24 atoms, spin-polarised): 85 s (240 k-points) and 4.3 min (510 k-points) on 16 vCPUs (Intel Xeon).", "r²SCAN single point (24 atoms, 240 k-points, spin-polarised): 1.9 min on 16 vCPUs (Intel Xeon).", "Together these used 2.0 vCPU-hours."]}}